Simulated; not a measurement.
{"material": "amorphous Si₂N₂O", "defect": "Ta in place of Si", "method": "These results are calculated by density functional theory, in the hybrid HSE06 unless a key names another functional. The film is modelled by 6 periodic cells, with no surface, which were chosen from 32 for a low energy, a wide gap and few dangling bonds. First the learned potential PET-MAD-S 1.6 quenched 1 from the melt at about 60 K/ps, with springs to keep hot anions from pairing; learned NEP potentials quenched 5 from the melt at about 4 K/ps and a chosen density, with springs against gas molecules, and the learned PET-MAD-S 1.6 annealed those. r²SCAN then aged each by keeping whichever of over 100 local disturbances lowered it, and r²SCAN+rVV10 relaxed it to zero stress. Plain r²SCAN then relaxed its atoms once more. Each site is a random Si atom of a cell. The film only relaxes about the defect, and isn't melted or annealed with it, so an impurity that was there during growth may be bonded otherwise. Our plane-wave PAW DFT code relaxed each charge at fixed volume and spin, first in r²SCAN (500 eV) from distorted starts and from the neighbouring charges' structures, and then in HSE06 (450 eV) from the best of those, at the k-point (¼, ¼, ¼), with Γ too for the band edges. Spin–orbit coupling and zero-point motion are left out. Charged cells have Kumagai and Oba's correction, and vertical levels that of Gake et al., both in our own code, with the film's dielectric constants from perturbation theory in r²SCAN, at Γ in one to three of its cells.", "known_error": "In our tests, mostly on vacancies, H and main-group guests in oxides and nitrides, a site's thermodynamic level in HSE06 moved by 0.05 eV in VASP at the same structures (root mean square), by 0.2 in a cell four times as large, and by 0.2 with 60% more starts, which moved a mean of six sites by 0.1. Most hardly moved, and a few by 1 eV or more. Those starts moved HSE06's vertical levels by 0.4 eV, and formation energies in both HSE06 and r²SCAN by 0.2, apart from two sites in Si₃N₄. Where we compared them, HSE06's gaps of such cells lay from about 1.5 eV under measured ones (SiO₂ and AlN) to about 1 over (Nb₂O₅), so whether a level near an edge is in a real film's gap isn't settled.", "check_against_measurements": "We found no measured level of an identified defect in an amorphous nitride. In HSE06, eleven vertical levels in amorphous oxides were 0.9 eV from measured absorption, photoemission and detrapping energies (root mean square), which misses our bar of 0.6, though an absorption also has the attraction that these leave out. The error in a change was 1.2 eV, against 2.1 for predicting none. HSE06's thermodynamic levels in two silicate glasses failed against redox potentials in melts: under 80% of pairs were in order, and changes were worse than predicting none. A melt compensates each charge and these cells don't, and the errors follow the defect's charge, by about 1 eV for each unit.", "definitions": "A level is the Fermi level at which two relaxed charges are equal in energy, whatever barrier lies between them. A vertical level keeps the atoms of its first charge, and has no attraction between electron and hole. Each method's edges are its own highest filled and lowest empty levels of the same cell with nothing added. They can be tail states, and they and the film's own traps can lie on the miscoordinated atoms that a fast quench leaves. U is the level at which a charge gains an electron less that at which it loses one. It is given only at sites where every carrier is on or beside the defect, and the spin on the Ta changes in both steps with no bond between anions made or broken, so its mean needn't be the difference of the mean levels. A carrier counts as spread if under about half of it lies in a sphere of 15 atoms' volume. So small a cell can't hold a shallow, hydrogen-like state. A state with no unpaired electron is spin-restricted. Each method has its own state of each charge, which is the lowest that it found, except that one with a spread carrier has to be 0.7 eV lower to count, and one with a carrier trapped elsewhere 0.5 eV. Charges that weren't tried can be lower, as the film itself can trap further carriers. A bond is any contact within 0.45 Å of the covalent radii's sum that no third atom bridges at over 80°. Formation energies have the Fermi level at the method's own valence edge, and exchange atoms with bcc Ta and Si. They leave out what the glass itself gained, where undoing the defect shows a gain. If the Ta held all the change, its formal valence would be the charge plus 4. An atom's spin or share is that in its Voronoi cell.", "charges_tried": ["+1", "0", "−1"], "site": "5 of 6", "place_angstrom": [10.75, 4.36, 0.34], "bonds_of_the_Si_that_was_there_in_r2scan": "N at 1.68, N at 1.68, N at 1.72, N at 1.94 Å", "the_host_cells_atoms_by_number_of_bonds_in_r2scan": {"N": {"2": 1, "3": 41, "4": 2}, "O": {"2": 22}, "Si": {"4": 43, "5": 1}}, "structure_before_relaxing_made_from_the_r2scan_host": {"lattice_angstrom": [[11.337, 0.254, -0.166], [0.25, 10.984, -0.148], [-0.163, -0.148, 10.613]], "positions_angstrom": {"N1": [8.77, 9.13, 2.86], "N2": [8.17, 6.69, 4.06], "N3": [2.21, 6.44, 2.21], "N4": [10.74, 3.15, 1.56], "N5": [10.92, 9.67, 0.27], "N6": [0.51, 2.91, 10.1], "N7": [9.17, 7.46, 9.51], "N8": [11.46, 5.09, 3.51], "N9": [9.17, 4.62, 10.14], "N10": [5.64, 9.97, 2.73], "N11": [2.77, 4.83, 10.33], "N12": [8.68, 7.69, 6.68], "N13": [3.48, 1.18, 2.65], "N14": [6.34, 8.63, 5.38], "N15": [10.79, 10.63, 2.88], "N16": [7.32, 0.22, 6.13], "N17": [9.13, 4.55, 5.44], "N18": [8.39, 0.29, 0.86], "N19": [7.36, 4.24, 8.06], "N20": [2.13, 9.41, 2.17], "N21": [6.39, 2.25, 1.66], "N22": [6.63, 4.73, 0.22], "N23": [3.69, 10.61, 0.24], "N24": [2.83, 3.4, 8.26], "N25": [6.66, 5.74, 5.85], "N26": [4.66, 9.15, 8.93], "N27": [-0.02, 8.02, 7.86], "N28": [7.24, 9.33, 8.19], "N29": [7.6, 2.59, 5.81], "N30": [10.2, 1.32, 5.37], "N31": [10.31, 1.21, 9.96], "N32": [4.44, 4.2, 2.03], "N33": [9.78, 2.94, 7.61], "N34": [3.45, 2.3, 0.21], "N35": [5.73, 0.41, 10.11], "N36": [-0.3, 5.66, 1.09], "N37": [4.19, 8.08, 0.94], "N38": [4.15, 10.43, 4.59], "N39": [1.0, 0.55, 1.45], "N40": [5.65, 1.64, 4.31], "N41": [7.08, 4.03, 3.27], "N42": [8.21, 1.09, 3.54], "N43": [3.41, 0.74, 8.56], "N44": [2.04, 3.66, 2.07], "O45": [8.64, 6.83, 1.38], "O46": [0.62, 1.98, 3.82], "O47": [2.84, 9.79, 6.75], "O48": [6.75, 6.8, 8.35], "O49": [4.02, 7.91, 3.65], "O50": [6.67, 9.06, 0.22], "O51": [5.06, 2.29, 6.97], "O52": [0.52, 1.46, 7.72], "O53": [2.27, 8.54, 9.3], "O54": [2.73, 1.44, 6.12], "O55": [5.36, 10.58, 6.89], "O56": [0.43, 7.13, 10.02], "O57": [11.25, 7.84, 2.88], "O58": [0.29, 3.57, 5.98], "O59": [11.05, 6.5, 5.73], "O60": [10.46, 8.98, 5.14], "O61": [1.41, 10.69, 4.75], "O62": [4.72, 5.31, 7.98], "O63": [9.66, 9.9, 8.8], "O64": [2.25, 6.2, 8.05], "O65": [7.69, 2.3, 9.94], "O66": [6.42, 7.59, 2.35], "Si67": [3.5, 2.73, 1.89], "Si68": [10.39, 7.86, 6.36], "Si69": [8.01, 7.57, 2.63], "Si70": [0.58, 3.35, 2.93], "Si71": [7.11, 1.43, 0.35], "Si72": [10.76, 5.04, 5.11], "Si73": [2.3, 3.22, 9.9], "Si74": [8.93, 10.81, 2.35], "Si75": [6.29, 5.47, 7.53], "Si76": [9.74, 10.73, 10.17], "Si77": [7.59, 3.95, 9.79], "Si78": [2.58, -0.01, 1.77], "Si79": [4.69, 0.44, 3.59], "Si80": [3.08, 7.94, 2.29], "Si81": [6.16, 4.05, 1.64], "Si82": [10.33, 8.99, 3.55], "Si83": [6.17, 1.63, 5.98], "Si84": [8.44, 3.68, 6.85], "Si85": [0.15, 1.75, 0.7], "Si86": [1.32, 7.36, 8.69], "Si87": [8.49, 1.17, 5.27], "Si88": [0.49, 6.15, 2.53], "Si89": [9.52, 6.41, 0.11], "Si90": [6.78, 9.85, 6.6], "Si91": [10.94, 2.48, 6.42], "Si92": [6.19, 9.74, 9.46], "Si93": [2.82, 10.85, 5.51], "Si94": [10.83, 2.22, 8.73], "Si95": [7.42, 7.27, 5.51], "Si96": [6.92, 2.29, 3.3], "Si97": [4.01, 0.77, 10.15], "Si98": [7.69, 5.04, 4.53], "Si99": [-0.05, 0.58, 4.32], "Si100": [3.54, 8.89, 10.19], "Si101": [3.5, 2.04, 7.45], "Si102": [8.02, 7.8, 8.29], "Si103": [5.09, 9.05, 4.19], "Si104": [0.59, 9.96, 1.65], "Si105": [10.56, 8.5, 9.36], "Si106": [3.0, 5.06, 1.48], "Si107": [4.04, 10.19, 7.76], "Si108": [3.27, 5.05, 8.63], "Si109": [5.71, 8.76, 1.49], "Ta110": [10.75, 4.36, 0.34]}}, "gap_in_hse06_ev": 4.71, "gap_in_r2scan_ev": 3.81, "levels": [{"charges": "+1/0", "above_valence_edge_in_hse06_ev": 2.5, "below_conduction_edge_in_hse06_ev": 2.21, "above_valence_edge_in_r2scan_ev": 1.96}, {"charges": "0/−1", "above_valence_edge_in_hse06_ev": 3.03, "below_conduction_edge_in_hse06_ev": 1.68, "above_valence_edge_in_r2scan_ev": 2.45}], "vertical_levels": [{"from_charge": "+1", "to_charge": "0", "above_valence_edge_in_hse06_ev": 3.47, "below_conduction_edge_in_hse06_ev": 1.24}, {"from_charge": "0", "to_charge": "+1", "above_valence_edge_in_hse06_ev": 1.54, "below_conduction_edge_in_hse06_ev": 3.18}, {"from_charge": "0", "to_charge": "−1", "above_valence_edge_in_hse06_ev": 4.43, "below_conduction_edge_in_hse06_ev": 0.28}, {"from_charge": "−1", "to_charge": "0", "above_valence_edge_in_hse06_ev": 1.49, "below_conduction_edge_in_hse06_ev": 3.22}], "u_by_charge_in_hse06_ev": {"0": 0.53}, "states_in_hse06": [{"charge": "+1", "unpaired_electrons": 0, "lowest_of_the_charges_tried_at_fermi_levels": "below 2.50 eV", "formation_energy_in_r2scan_ev": -1.09, "correction_included_in_hse06_ev": 0.4, "bonds_of_the_added_Ta": "N at 1.88, N at 1.93, O at 1.94, N at 2.11, N at 2.18 Å", "unpaired_electrons_tried_in_either_method": [0], "starts": {"HSE06": 1, "r²SCAN": 7}, "largest_force_ev_per_angstrom": 0.008, "relaxed_positions_of_atoms_that_moved_over_0.15_angstrom": {"N4": [10.87, 3.43, 1.31], "N5": [10.96, 9.73, 0.14], "N6": [0.78, 2.69, 9.91], "N7": [9.13, 7.65, 9.57], "N9": [9.11, 4.87, 10.04], "N23": [3.51, 10.55, 0.17], "N26": [4.45, 9.06, 8.94], "N27": [-0.02, 7.94, 8.06], "N36": [-0.36, 6.08, 1.1], "O45": [8.44, 6.86, 1.42], "O46": [0.45, 2.1, 3.69], "O52": [0.56, 1.33, 7.55], "O53": [2.0, 7.97, 9.77], "O56": [0.42, 5.63, 9.23], "O57": [11.35, 7.95, 3.05], "O61": [1.43, 10.83, 4.64], "O63": [9.56, 10.13, 8.73], "O64": [2.49, 6.24, 7.9], "O66": [6.36, 7.66, 2.49], "Si70": [0.55, 3.46, 2.8], "Si73": [2.49, 3.15, 9.84], "Si76": [9.72, 10.88, 10.16], "Si85": [0.22, 1.88, 0.64], "Si86": [1.26, 6.92, 8.71], "Si89": [9.37, 6.61, 0.18], "Si92": [6.04, 9.65, 9.46], "Si94": [10.99, 2.1, 8.63], "Si100": [3.36, 8.76, 10.25], "Si105": [10.38, 8.79, 9.23], "Ta110": [11.12, 4.83, -0.25]}}, {"charge": "0", "unpaired_electrons": 1, "carriers": "on or beside the defect", "lowest_of_the_charges_tried_at_fermi_levels": "above 2.50 eV and below 3.03 eV", "formation_energy_in_r2scan_ev": 0.87, "bonds_of_the_added_Ta": "O at 1.95, N at 1.97, N at 2.04, N at 2.11, N at 2.21 Å", "atoms_with_most_spin": [{"atom": "Ta110", "spin": 0.64}], "unpaired_electrons_tried_in_either_method": [1], "starts": {"HSE06": 1, "r²SCAN": 8}, "largest_force_ev_per_angstrom": 0.015, "relaxed_positions_of_atoms_that_moved_over_0.15_angstrom": {"N4": [10.88, 3.4, 1.34], "N6": [0.83, 2.64, 9.93], "N7": [9.11, 7.65, 9.57], "N9": [9.09, 4.89, 10.14], "N23": [3.53, 10.56, 0.19], "N26": [4.46, 9.07, 8.95], "N27": [-0.03, 7.93, 8.07], "N34": [3.62, 2.28, 0.23], "N36": [-0.48, 6.21, 1.15], "O45": [8.27, 6.94, 1.34], "O46": [0.49, 2.09, 3.72], "O52": [0.55, 1.37, 7.57], "O53": [2.01, 8.0, 9.77], "O56": [0.47, 5.65, 9.29], "O57": [11.4, 7.96, 3.12], "O61": [1.43, 10.82, 4.66], "O63": [9.56, 10.12, 8.73], "O64": [2.5, 6.26, 7.91], "O66": [6.32, 7.71, 2.58], "Si70": [0.56, 3.46, 2.81], "Si73": [2.51, 3.14, 9.85], "Si76": [9.73, 10.89, 10.15], "Si86": [1.26, 6.93, 8.72], "Si88": [0.44, 6.29, 2.56], "Si89": [9.33, 6.6, 0.22], "Si92": [6.05, 9.65, 9.47], "Si94": [10.98, 2.17, 8.66], "Si100": [3.37, 8.77, 10.26], "Si105": [10.35, 8.77, 9.25], "Ta110": [11.19, 4.82, -0.19]}}, {"charge": "−1", "unpaired_electrons": 0, "carriers": "on or beside the defect", "lowest_of_the_charges_tried_at_fermi_levels": "above 3.03 eV", "formation_energy_in_r2scan_ev": 3.32, "correction_included_in_hse06_ev": 0.14, "bonds_of_the_added_Ta": "O at 1.93, N at 2.02, N at 2.10, N at 2.12, N at 2.14, Si at 2.55 Å", "other_minima": [{"uncorrected_energy_over_this_in_hse06_ev": 0.56, "unpaired_electrons": 2}], "unpaired_electrons_tried_in_either_method": [0, 2], "starts": {"HSE06": 2, "r²SCAN": 14}, "largest_force_ev_per_angstrom": 0.054, "relaxed_positions_of_atoms_that_moved_over_0.15_angstrom": {"N4": [10.92, 3.39, 1.33], "N5": [10.98, 9.72, 0.14], "N6": [1.04, 2.65, 10.14], "N7": [9.14, 7.62, 9.56], "N9": [9.09, 4.85, 10.07], "N11": [2.97, 4.82, 10.34], "N24": [3.03, 3.4, 8.27], "N26": [4.47, 9.06, 8.96], "N27": [-0.02, 7.92, 8.07], "N29": [7.56, 2.6, 5.62], "N33": [9.57, 2.69, 7.43], "N34": [3.77, 2.3, 0.28], "N36": [-0.41, 6.09, 1.09], "N44": [2.16, 3.69, 2.15], "O45": [8.36, 6.91, 1.34], "O46": [0.5, 2.07, 3.73], "O52": [0.47, 1.63, 7.78], "O53": [2.01, 8.0, 9.77], "O56": [0.5, 5.62, 9.27], "O57": [11.36, 7.92, 3.06], "O63": [9.57, 10.11, 8.74], "O64": [2.51, 6.26, 7.93], "O66": [6.35, 7.67, 2.53], "Si70": [0.57, 3.44, 2.81], "Si73": [2.62, 3.15, 9.93], "Si76": [9.79, 10.92, 10.14], "Si85": [0.3, 1.85, 0.64], "Si86": [1.27, 6.93, 8.73], "Si89": [9.4, 6.53, 0.19], "Si92": [6.08, 9.64, 9.47], "Si94": [10.69, 2.51, 8.75], "Si100": [3.38, 8.76, 10.27], "Si105": [10.36, 8.76, 9.26], "Ta110": [11.24, 4.67, -0.35]}}]}